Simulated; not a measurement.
{"material": "A free film of antipolar orthorhombic (Pbca) HfO2 with (211) faces, 5 layers of cations thick, at its crystal's own lattice, with 4 × (H2O taken up) on each face of the cell", "series": ["A free film of antipolar orthorhombic (Pbca) HfO2 with (211) faces, 5 layers of cations thick, at its crystal's own lattice, with both faces ended alike. What changes is the ending.", "A free film of a compound in the phase antipolar orthorhombic (Pbca) with (211) faces, 5 layers of cations thick, at its crystal's own lattice, with 4 × (H2O taken up) on each face of the cell. What changes is the compound.", "A free film of antipolar orthorhombic (Pbca) HfO2 with (211) faces, 5 layers of cations thick, at its crystal's own lattice, with n × (H2O taken up) on each face of the cell. What changes is the number n."], "method": "Plane-wave PAW DFT in VASP 6.6.1, with static nuclei and a 600 eV cutoff, on a neutral periodic film of Hf40O88H16 with 14 Å of vacuum and a dipole correction. It was cut from the crystal's r²SCAN+rVV10 structure (indexed on a cell of 9.976, 5.215 and 5.042 Å at 90.0°, 90.0° and 90.0°), with a face of 7.254 × 12.335 Å at 88.9°. Energies are on a 1×1 k-mesh that is shifted off Γ. Levels are on a 2×2 one with Γ, which can miss a band's edge, and so are HSE06's energies, as differences from r²SCAN+rVV10's. One-shot HSE06 is HSE06's energy and levels on r²SCAN+rVV10's orbitals, without self-consistency. There is no vibrational energy, substrate or electrode. The learned potential PET-MAD, with an electrostatic term of ours, relaxed 851 arrangements of a face on 1 cut of the crystal, with the inside held, and then 48 whole films. It also relaxed 4 starts made from the forms that like films take at another thickness or strain, in a smaller cell or in a like compound. With steps from PET-MAD, r²SCAN+rVV10 relaxed 8 structures, and this is the lowest that keeps the phase. The others ended +0.04, +0.05, +0.08, +0.08, +0.09, +0.12 and +0.13 eV from it. No larger cell was searched, and no other phase unless this film or a like one fell into it. Every atom was free, with no symmetry. The other functionals' values are single points on that structure and on its crystal's. By our own marks, a film keeps its phase if at most a twentieth of its middle layers' bonds break, as few are new, and as vectors they lie within 0.35 Å of the crystal's on average. A bond that moves by over 1.2 Å counts as broken.", "known_errors": ["r²SCAN+rVV10's adsorption energies of water, with no vibrations, against 10 heats measured on oxides' powders: 39% off on average (our mark is 25%), and 10 are too large in size; the changes between them are 59% off (mark 50%), and 26 of 33 go the right way. This missed our marks.", "r²SCAN+rVV10's adsorption energies of water and ammonia, with no vibrations, against 6 from thermal desorption off single faces of TiO2 and MgO: 24% off on average (our mark is 25%), and 5 are too large in size; the changes between them are 40% off (mark 50%), and 6 of 6 go the right way. This met our marks.", "r²SCAN+rVV10's surface energies with water, against 7 measured on powders: 62% off on average (our mark is 25%), and 0 are too large in size; the changes between them are 92% off (mark 50%), and 13 of 17 go the right way. This missed our marks.", "The crystals' ionisation energies in HSE06, one-shot or self-consistent, against 9 from photoemission on oxides and GaN: 7% off on average (our mark is 10%), and 3 are too large in size; the changes between them are 71% off (mark 50%), and 24 of 27 go the right way. This missed our marks.", "A search with twice the effort, from another seed, found a lower form, by over 0.02 J/m², in 3 of 34 films with an ending or moved ions that keep their phase. The largest gain was 0.09 J/m², or 8% of their mean surface energy.", "The records give the forms so found, but a film with no such start may have missed as much.", "With hydrogen on the faces, the levels depend on which of several nearly tied arrangements is lowest. In 33 of our first 94 watered films with several forms, those within 0.1 eV of each other differed by over 0.5 eV in the vacuum's step, and by up to 1.9 eV, or 30% of an ionisation energy.", "In PBEsol, Quantum ESPRESSO's energies for each area differ from VASP's by 1.1% on average, in 82 of our bare films.", "On average over the 348 of our bare HfO2 films that had both, one-shot HSE06 differs from self-consistent HSE06 by 0.3% in the energy for each area, +0.05 eV (+0.6%) in the ionisation energy and +0.13 eV (+2.5%) in the gap.", "Another code, our DFT code, with its own PAW files, puts the polar, antipolar and tetragonal crystals' r²SCAN+rVV10 energies over the monoclinic's within 2.1 meV per cation of VASP's, and within 3.5%."], "thickness_at_the_crystal's_density_nm": 1.47, "r²SCAN+rVV10_phase": "Of the 106 bonds that its middle has as cut, it has broken 0, and it has made 0 new. As vectors they lie 0.03 Å from the crystal's. The coordination there is 6.9. So it keeps its phase.", "energies": {"about": "The film's energy over that of its crystal and the gases, for the area of its two faces, so it's their mean. The cell takes up 8 H2O, as free molecules at 0 K.", "surface_energy_J_per_m2": {"r²SCAN+rVV10": 0.509, "r²SCAN": 0.361, "PBEsol": 0.292, "LDA": 0.24, "one-shot HSE06": 0.365, "spread_as_percent_of_the_main_value": 53}, "the_compound's_usual_phase": "monoclinic (P2₁/c)", "the_film's_energy_over_that_phase's_crystal_and_the_gases_meV_per_cation": {"r²SCAN+rVV10": 166.1, "r²SCAN": 144.9, "PBEsol": 123.9, "LDA": 96.1, "one-shot HSE06": 158.8}, "its_own_crystal's_part_of_that_meV_per_cation": {"r²SCAN+rVV10": 24.0, "r²SCAN": 44.1, "PBEsol": 42.3, "LDA": 28.9, "one-shot HSE06": 56.9}, "coverage": "4.47 × (H2O taken up) per nm²", "energy_of_the_change_from_the_bare_film_eV": {"for": "each (H2O taken up)", "r²SCAN+rVV10": -1.577, "r²SCAN": -1.418, "PBEsol": -1.404, "LDA": -1.825, "one-shot HSE06": -1.22, "methods_agree_on_the_sign": "yes"}}, "r²SCAN+rVV10_stress": {"about": "The film's stress beyond its crystal's, as the mean of its two faces. It's positive where a face would shrink, and x is along the cell's first axis.", "surface_stress_N_per_m": {"xx": 1.52, "yy": 3.54, "xy": -0.41}}, "levels_eV": {"the_top's_vacuum_over_the_bottom's": {"r²SCAN+rVV10": 0.0, "r²SCAN": 0.0, "PBEsol": 0.0, "LDA": 0.0}, "about_the_edges": "Against the vacuum beside each face. The film's own edges are its last filled and first empty levels, wherever in the film they lie. The crystal's edges are those of the bulk, placed by the mean potential at the middle layers' cations, so they leave out surface states and confinement.", "the_film's_own_edges": {"r²SCAN+rVV10": {"top": {"ionisation_energy": 6.63, "electron_affinity": 1.88}, "bottom": {"ionisation_energy": 6.63, "electron_affinity": 1.88}, "gap": 4.75}, "one-shot HSE06": {"top": {"ionisation_energy": 7.4, "electron_affinity": 1.4}, "bottom": {"ionisation_energy": 7.4, "electron_affinity": 1.4}, "gap": 6.0}}, "the_crystal's_edges": {"r²SCAN+rVV10": {"top": {"ionisation_energy": 6.77, "electron_affinity": 1.91}, "bottom": {"ionisation_energy": 6.77, "electron_affinity": 1.91}, "gap": 4.86}, "one-shot HSE06": {"top": {"ionisation_energy": 7.53, "electron_affinity": 1.43}, "bottom": {"ionisation_energy": 7.53, "electron_affinity": 1.42}, "gap": 6.1}}, "change_in_the_crystal's_ionisation_energy_from_the_bare_film_as_the_faces'_mean": {"r²SCAN+rVV10": -0.83, "one-shot HSE06": -0.83, "methods_agree_on_the_sign": "yes"}}, "r²SCAN+rVV10_structure": {"about": "Coordinations are Hoppe's effective ones, with their weighted bond lengths. An anion's charge is Bader's, with its hydrogens'. A face's anions are those down to 1.2 Å under its outer layer of cations.", "space_group_within_0.05_A": "P-1", "its_cut_leaves_two_like_faces": true, "the_crystal": {"coordination": 6.9, "bond_A": 2.132, "bader_charge_e": 2.66, "anions": ["8 O on 3 cations at 2.10 Å, -1.33 e", "8 O on 4 cations at 2.17 Å, -1.34 e"]}, "layers_of_cations_from_the_top": {"coordination": [6.5, 6.8, 6.9, 6.8, 6.5], "bond_A": [2.135, 2.132, 2.133, 2.132, 2.135], "bader_charge_e": [2.66, 2.66, 2.66, 2.66, 2.66]}, "spacings_between_them_A": [2.95, 2.936, 2.936, 2.95], "their_changes_from_the_crystal's_percent": [0.6, 0.1, 0.1, 0.6], "each_face's_anions_and_any_foreign_ones_inside": {"top": ["8 O on 3 cations at 2.13 Å, -1.32 e", "4 O on 4 cations at 2.17 Å, -1.34 e", "2 OH on 1 cation at 2.09 Å, -0.67 e", "4 OH on 2 cations at 2.19 Å, -0.69 e", "1 OH2 on 1 cation at 2.28 Å, +0.03 e"], "bottom": ["8 O on 3 cations at 2.13 Å, -1.32 e", "4 O on 4 cations at 2.17 Å, -1.34 e", "2 OH on 1 cation at 2.09 Å, -0.67 e", "4 OH on 2 cations at 2.19 Å, -0.69 e", "1 OH2 on 1 cation at 2.28 Å, +0.03 e"]}, "cell_A": [[7.254, 0.0, 0.0], [0.246, 12.332, 0.0], [0.0, 0.0, 31.2]], "fractional_positions": {"H": "0.1882 0.0938 0.7750; 0.8665 0.3185 0.7707; 0.6165 0.8727 0.7647; 0.0515 0.2545 0.7635; 0.2291 0.4697 0.7503; 0.4934 0.0171 0.7443; 0.5539 0.5163 0.7407; 0.9609 0.0326 0.7389; 0.2164 0.7320 0.2611; 0.6231 0.2483 0.2593; 0.6839 0.7475 0.2557; 0.9481 0.2950 0.2498; 0.1257 0.5097 0.2365; 0.5607 0.8920 0.2354; 0.3106 0.4457 0.2293; 0.9891 0.6707 0.2250", "O": "0.9929 0.3293 0.7619; 0.4967 0.8925 0.7536; 0.1113 0.1232 0.7525; 0.3237 0.4993 0.7322; 0.4912 0.0898 0.7292; 0.6589 0.4922 0.7231; 0.8712 0.9892 0.7218; 0.7213 0.2630 0.7160; 0.2140 0.7483 0.7128; 0.7522 0.7675 0.7105; 0.2415 0.2921 0.7058; 0.2346 0.9506 0.6953; 0.9941 0.5052 0.6898; 0.4904 0.6698 0.6716; 0.9762 0.1674 0.6710; 0.6162 0.9548 0.6607; 0.4762 0.1988 0.6600; 0.9860 0.6957 0.6577; 0.3805 0.4628 0.6512; 0.7355 0.3727 0.6489; 0.9807 0.9115 0.6335; 0.0973 0.3248 0.6260; 0.3547 0.8207 0.6255; 0.2320 0.0859 0.6241; 0.7201 0.5830 0.6199; 0.7319 0.1150 0.6166; 0.2220 0.6092 0.6118; 0.7246 0.7782 0.6009; 0.4766 0.3291 0.5849; 0.9760 0.4997 0.5755; 0.4682 0.9946 0.5751; 0.9634 0.0250 0.5669; 0.4779 0.5295 0.5658; 0.8467 0.2869 0.5632; 0.0978 0.7888 0.5623; 0.2191 0.1935 0.5557; 0.4664 0.7462 0.5389; 0.5943 0.1472 0.5318; 0.8391 0.6496 0.5299; 0.7236 0.9112 0.5296; 0.2099 0.4098 0.5263; 0.2217 0.9433 0.5210; 0.7118 0.4382 0.5174; 0.2118 0.6076 0.5074; 0.9655 0.1570 0.4926; 0.4654 0.3265 0.4826; 0.9556 0.8213 0.4790; 0.9674 0.3548 0.4737; 0.4537 0.8534 0.4705; 0.3382 0.1149 0.4701; 0.5830 0.6174 0.4682; 0.7109 0.0184 0.4611; 0.9582 0.5712 0.4443; 0.0795 0.9758 0.4377; 0.3306 0.4777 0.4368; 0.6994 0.2351 0.4342; 0.2139 0.7396 0.4331; 0.7091 0.7700 0.4250; 0.2013 0.2649 0.4245; 0.7008 0.4355 0.4151; 0.4527 0.9865 0.3991; 0.9552 0.1554 0.3882; 0.4454 0.6496 0.3834; 0.4572 0.1816 0.3801; 0.9453 0.6787 0.3759; 0.8225 0.9439 0.3746; 0.0800 0.4398 0.3740; 0.1966 0.8531 0.3665; 0.4418 0.3920 0.3511; 0.7968 0.3018 0.3488; 0.1912 0.0689 0.3424; 0.7011 0.5659 0.3400; 0.5611 0.8098 0.3393; 0.2011 0.5972 0.3290; 0.6869 0.0948 0.3284; 0.1831 0.2594 0.3102; 0.9426 0.8141 0.3047; 0.9357 0.4725 0.2942; 0.4250 0.9972 0.2896; 0.9632 0.0163 0.2872; 0.4559 0.5016 0.2841; 0.3060 0.7754 0.2782; 0.5182 0.2724 0.2770; 0.6860 0.6748 0.2708; 0.8534 0.2655 0.2678; 0.0661 0.6413 0.2475; 0.6806 0.8722 0.2464; 0.1842 0.4350 0.2381", "Hf": "0.4942 0.3566 0.6928; 0.4601 0.8377 0.6927; 0.0000 0.8497 0.6923; 0.2529 0.1198 0.6922; 0.9626 0.3372 0.6892; 0.7113 0.1072 0.6855; 0.7595 0.6167 0.6840; 0.2244 0.6010 0.6808; 0.9944 0.1800 0.6005; 0.4879 0.6833 0.5987; 0.7383 0.9426 0.5978; 0.2444 0.4393 0.5937; 0.4583 0.1661 0.5931; 0.9562 0.6693 0.5906; 0.2066 0.9302 0.5904; 0.7065 0.4291 0.5882; 0.4854 0.0052 0.5057; 0.9788 0.5082 0.5048; 0.7325 0.2679 0.5016; 0.2293 0.7713 0.5005; 0.9480 0.9933 0.4995; 0.4448 0.4967 0.4984; 0.1985 0.2564 0.4952; 0.6919 0.7594 0.4944; 0.4708 0.3356 0.4118; 0.9707 0.8344 0.4096; 0.2210 0.0953 0.4094; 0.7189 0.5985 0.4070; 0.9329 0.3254 0.4063; 0.4390 0.8220 0.4022; 0.6893 0.0813 0.4013; 0.1829 0.5846 0.3995; 0.9528 0.1636 0.3192; 0.4177 0.1479 0.3160; 0.4660 0.6574 0.3145; 0.2146 0.4275 0.3109; 0.9244 0.6449 0.3078; 0.1773 0.9150 0.3077; 0.7172 0.9269 0.3074; 0.6831 0.4080 0.3073"}}, "run_times": ["a crystal's r²SCAN+rVV10 relaxation in VASP, with steps from PET-MAD, 2 runs (12 to 24 atoms): 473 to 482 s each on 16 vCPUs (AMD EPYC).", "a search of the faces with the learned potential PET-MAD, 5 runs (120 to 144 atoms): 465 to 1,409 s each on 16 vCPUs (AMD EPYC, Intel Xeon).", "a film's r²SCAN+rVV10 relaxation in VASP, with steps from PET-MAD, 10 runs (120 to 144 atoms): 995 to 2,295 s each on 32 vCPUs (AMD EPYC, Intel Xeon).", "relaxations with the learned potential PET-MAD, 5 runs (120 to 144 atoms): 60 to 209 s each on 8 vCPUs (AMD EPYC, Intel Xeon).", "a film's single points in VASP, in r²SCAN+rVV10, r²SCAN, PBEsol and the LDA, with Bader's charges by critic2, 2 runs (120 to 144 atoms): 1,932 to 2,238 s each on 32 vCPUs (AMD EPYC).", "a film's one-shot HSE06 single point in VASP, after one in r²SCAN+rVV10, 2 runs (120 to 144 atoms): 5,178 to 6,578 s each on 32 vCPUs (AMD EPYC).", "a crystal's single points in VASP, in r²SCAN+rVV10, r²SCAN, PBEsol and the LDA, with Bader's charges by critic2 (24 atoms): 330 s on 8 vCPUs (AMD EPYC).", "a crystal's one-shot HSE06 single point in VASP, after one in r²SCAN+rVV10, 2 runs (24 atoms): 238 to 517 s each on 16 vCPUs (AMD EPYC, Intel Xeon).", "a crystal's single points in VASP, in r²SCAN+rVV10, r²SCAN, PBEsol and the LDA, with Bader's charges by critic2, 2 runs (12 to 24 atoms): 176 to 325 s each on 16 vCPUs (AMD EPYC).", "a crystal's one-shot HSE06 single point in VASP, after one in r²SCAN+rVV10 (12 atoms): 135 s on 8 vCPUs (AMD EPYC).", "a molecule's r²SCAN+rVV10 relaxation in VASP, and its single points in the other functionals (3 atoms): 457 s on 16 vCPUs (AMD EPYC)."]}